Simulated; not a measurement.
{"material": "AlAs₀.₃₁₂₅P₀.₆₈₇₅/ZnS₀.₆₈₇₅Se₀.₀₆₂₅Te₀.₂₅ on Ge(110)", "family": "junctions between semiconductors of different families", "design": {"substrate": "Ge", "face": "110", "first": "AlAs0.3125P0.6875", "second": "ZnS0.6875Se0.0625Te0.25"}, "junction": "AlAs₀.₃₁₂₅P₀.₆₈₇₅/ZnS₀.₆₈₇₅Se₀.₀₆₂₅Te₀.₂₅ on Ge(110)", "substrate": "Ge", "face": "110", "method": "VASP. Each layer is strained to the substrate's lattice and relaxed in r²SCAN+rVV10. Its band edges are HSE06's, plus the shift that spin–orbit coupling gives the valence edge in r²SCAN. A superlattice of the two, relaxed in r²SCAN, lines them up. An alloy's conduction edge is the centre of its lowest unfolded valley. Its valence edge comes from the centre of its cell's three top levels, split again by the standard three-band formula, with its parents' calculated splitting under this strain and the cell's own strength of spin–orbit coupling.", "check_against_measurements": {"summary": "Against 14 measured junctions between families, the barrier for holes missed by 0.38 eV on average and by up to 0.75. Ten have germanium or its tin alloy as one side, six of them from one laboratory, and all ten steps came out too large in size. Only two join a III–V to a II–VI, and both came out about 0.2 eV too small. The other two, with silicon and copper chloride, came out 0.6 eV too small, and silicon-rich layers were left out of these rules after that was seen. Ten were measured on (001), where the offset depends on the interface's make-up, and all were calculated on (110). Barriers for electrons missed by 0.34 on average, their changes were no better than predicting none, and the gaps weren't scored.", "properties": {"barrier for holes": {"bar": "missed, with values 0.38 eV off on average against a bar of 0.34, though its error in a change is 0.17 where predicting no change has 0.49", "least_change_taken_as_resolved": "0.65 eV"}}, "failed": {"barrier for electrons": "an error in a change of 0.34 eV, against a bar of 0.17 and 0.33 for predicting no change"}}, "limits": "The atoms are at rest and the interfaces abrupt. Each layer is taken as coherent and uniform, whether or not it could be grown so. This method's gaps are mostly too small, by up to about 0.3 eV in cubic III–V compounds, 0.5 in cubic II–VI ones and 0.9 in ZnO, so it can close a narrow gap that is really open. Real interfaces between families mix and dope each other, which is left out. Against the centre of the top levels in cells of 256 atoms, in r²SCAN without spin–orbit coupling, an alloy's valence edge was mostly within 0.04 eV, but up to 0.12 too low in alloys of very unlike anions, whose highest, partly localised level lay up to 0.18 above it. The small cell also mixes the valleys, so the conduction edge can lie 0.3 eV above the cell's lowest level, and is then uncertain by about 0.1.", "definition": "A barrier is the step in energy that a carrier meets in passing from the first layer into the second, as the mean of the superlattice's two interfaces. For electrons it is the second layer's conduction edge less the first's, and for holes the first layer's valence edge less the second's.", "barriers_eV": {"HSE06": {"electrons": 0.018, "holes": 0.219}, "HSE06 with spin–orbit coupling": {"electrons": 0.018, "holes": 0.128}}, "alignment_as_calculated": "of type I, with both carriers in the first layer, though its smaller barrier is near enough to zero for the method's error to change the type", "first_layer": {"material": "AlAs0.3125P0.6875", "cell": "one special quasirandom structure of 32 atoms", "unstrained_a_by_Vegards_law_A": 5.527, "mean_strain_in_plane_percent": 2.23, "strain_along_growth_axis_percent": -1.25, "mean_tensile_stress_in_plane_GPa": 4.0, "mean_bond_lengths_A": {"Al–As": 2.46, "Al–P": 2.401}, "band_gap_eV": {"HSE06": 2.004, "HSE06 with spin–orbit coupling": 1.987}, "HSE06_valleys_above_conduction_edge_eV": {"X": [0.0, 0.0, 0.03], "Δ": [0.16, 0.16, 0.17], "L": [0.87, 0.88, 1.15, 1.16], "Γ": [1.18]}, "splitting_of_top_two_valence_bands_from_its_parents_under_this_strain_eV": 0.221, "small_cells_own_highest_level_above_the_valence_edge_eV": 0.017, "structure_before_relaxing": {"cell_A": [[7.99, 0.0, 0.0], [0.0, 11.3, 0.0], [0.0, 0.0, 7.714]], "symbols": ["Al", "As", "Al", "As", "Al", "P", "Al", "P", "Al", "P", "Al", "P", "Al", "P", "Al", "P", "Al", "P", "Al", "As", "Al", "P", "Al", "As", "Al", "As", "Al", "P", "Al", "P", "Al", "P"], "positions_A": [[0.0, 0.0, 0.964], [0.0, 1.412, 2.893], [1.998, 2.825, 2.893], [1.998, 4.238, 0.964], [0.0, 0.0, 4.821], [0.0, 1.412, 6.75], [1.998, 2.825, 6.75], [1.998, 4.238, 4.821], [0.0, 5.65, 0.964], [0.0, 7.062, 2.893], [1.998, 8.475, 2.893], [1.998, 9.888, 0.964], [0.0, 5.65, 4.821], [0.0, 7.062, 6.75], [1.998, 8.475, 6.75], [1.998, 9.888, 4.821], [3.995, 0.0, 0.964], [3.995, 1.412, 2.893], [5.993, 2.825, 2.893], [5.993, 4.238, 0.964], [3.995, 0.0, 4.821], [3.995, 1.412, 6.75], [5.993, 2.825, 6.75], [5.993, 4.238, 4.821], [3.995, 5.65, 0.964], [3.995, 7.062, 2.893], [5.993, 8.475, 2.893], [5.993, 9.888, 0.964], [3.995, 5.65, 4.821], [3.995, 7.062, 6.75], [5.993, 8.475, 6.75], [5.993, 9.888, 4.821]]}, "structure_after_relaxing": {"cell_A": [[7.99, 0.0, 0.0], [0.0, 11.3, 0.0], [0.0, 0.0, 7.719]], "symbols": ["Al", "As", "Al", "As", "Al", "P", "Al", "P", "Al", "P", "Al", "P", "Al", "P", "Al", "P", "Al", "P", "Al", "As", "Al", "P", "Al", "As", "Al", "As", "Al", "P", "Al", "P", "Al", "P"], "positions_A": [[0.006, -0.052, 0.918], [0.008, 1.393, 2.9], [2.04, 2.811, 2.935], [1.996, 4.251, 0.951], [0.0, -0.06, 4.869], [0.008, 1.389, 6.747], [1.993, 2.767, 6.715], [1.997, 4.248, 4.84], [0.002, 5.712, 0.963], [0.007, 7.11, 2.903], [1.957, 8.519, 2.894], [1.998, 9.9, 0.95], [0.042, 5.675, 4.827], [0.007, 7.11, 6.745], [2.002, 8.475, 6.753], [1.998, 9.9, 4.838], [3.988, -0.025, 0.962], [3.986, 1.387, 2.901], [5.949, 2.774, 2.897], [5.995, 4.251, 0.95], [3.995, -0.033, 4.827], [3.988, 1.388, 6.748], [5.998, 2.73, 6.751], [5.994, 4.252, 4.839], [3.994, 5.683, 0.917], [3.989, 7.112, 2.903], [6.034, 8.51, 2.901], [5.993, 9.899, 0.951], [3.953, 5.646, 4.871], [3.988, 7.112, 6.744], [5.989, 8.467, 6.747], [5.992, 9.9, 4.838]]}}, "second_layer": {"material": "ZnS0.6875Se0.0625Te0.25", "cell": "one special quasirandom structure of 32 atoms", "unstrained_a_by_Vegards_law_A": 5.567, "mean_strain_in_plane_percent": 1.49, "strain_along_growth_axis_percent": -0.92, "mean_tensile_stress_in_plane_GPa": 2.1, "mean_bond_lengths_A": {"Zn–S": 2.37, "Zn–Se": 2.472, "Zn–Te": 2.593}, "band_gap_eV": {"HSE06": 2.242, "HSE06 with spin–orbit coupling": 2.134}, "HSE06_valleys_above_conduction_edge_eV": {"Γ": [0.0], "L": [1.08, 1.07, 1.25, 1.25], "X": [1.22, 1.23, 1.16], "Δ": [1.32, 1.33, 1.27]}, "splitting_of_top_two_valence_bands_from_its_parents_under_this_strain_eV": 0.108, "small_cells_own_highest_level_above_the_valence_edge_eV": 0.169, "structure_before_relaxing": {"cell_A": [[7.99, 0.0, 0.0], [0.0, 11.3, 0.0], [0.0, 0.0, 7.803]], "symbols": ["Zn", "S", "Zn", "S", "Zn", "S", "Zn", "Te", "Zn", "S", "Zn", "S", "Zn", "S", "Zn", "Te", "Zn", "S", "Zn", "S", "Zn", "S", "Zn", "Se", "Zn", "Te", "Zn", "S", "Zn", "S", "Zn", "Te"], "positions_A": [[0.0, 0.0, 0.975], [0.0, 1.412, 2.926], [1.998, 2.825, 2.926], [1.998, 4.238, 0.975], [0.0, 0.0, 4.877], [0.0, 1.412, 6.828], [1.998, 2.825, 6.828], [1.998, 4.238, 4.877], [0.0, 5.65, 0.975], [0.0, 7.062, 2.926], [1.998, 8.475, 2.926], [1.998, 9.888, 0.975], [0.0, 5.65, 4.877], [0.0, 7.062, 6.828], [1.998, 8.475, 6.828], [1.998, 9.888, 4.877], [3.995, 0.0, 0.975], [3.995, 1.412, 2.926], [5.993, 2.825, 2.926], [5.993, 4.238, 0.975], [3.995, 0.0, 4.877], [3.995, 1.412, 6.828], [5.993, 2.825, 6.828], [5.993, 4.238, 4.877], [3.995, 5.65, 0.975], [3.995, 7.062, 2.926], [5.993, 8.475, 2.926], [5.993, 9.888, 0.975], [3.995, 5.65, 4.877], [3.995, 7.062, 6.828], [5.993, 8.475, 6.828], [5.993, 9.888, 4.877]]}, "structure_after_relaxing": {"cell_A": [[7.99, 0.0, 0.0], [0.0, 11.3, 0.0], [0.0, 0.0, 7.8]], "symbols": ["Zn", "S", "Zn", "S", "Zn", "S", "Zn", "Te", "Zn", "S", "Zn", "S", "Zn", "S", "Zn", "Te", "Zn", "S", "Zn", "S", "Zn", "S", "Zn", "Se", "Zn", "Te", "Zn", "S", "Zn", "S", "Zn", "Te"], "positions_A": [[-0.012, -0.029, 0.957], [-0.015, 1.451, 2.836], [2.002, 2.717, 2.752], [1.965, 4.197, 0.944], [-0.004, 0.3, 4.894], [-0.02, 1.449, 6.925], [1.979, 2.682, 6.974], [1.973, 4.204, 4.887], [-0.008, 5.561, 0.958], [-0.015, 7.036, 2.834], [1.845, 8.482, 2.769], [1.975, 9.941, 0.946], [-0.08, 5.814, 4.879], [-0.019, 7.044, 6.909], [1.987, 8.363, 6.977], [1.978, 9.947, 4.901], [4.013, -0.053, 0.967], [4.017, 1.452, 2.824], [5.998, 2.801, 2.838], [6.016, 4.205, 0.953], [4.0, 0.27, 4.862], [4.013, 1.446, 6.91], [6.013, 2.768, 6.913], [6.028, 4.2, 4.9], [3.987, 5.424, 0.863], [4.009, 7.045, 2.87], [6.145, 8.502, 2.743], [6.018, 9.945, 0.933], [4.089, 5.683, 5.063], [4.005, 7.044, 6.944], [5.991, 8.369, 6.985], [6.013, 9.939, 4.895]]}}, "superlattice_before_relaxing": {"cell_A": [[7.99, 0.0, 0.0], [0.0, 11.3, 0.0], [0.0, 0.0, 31.038]], "symbols": ["Al", "As", "Al", "As", "Al", "P", "Al", "P", "Al", "P", "Al", "P", "Al", "P", "Al", "P", "Al", "P", "Al", "As", "Al", "P", "Al", "As", "Al", "As", "Al", "P", "Al", "P", "Al", "P", "Al", "As", "Al", "As", "Al", "P", "Al", "P", "Al", "P", "Al", "P", "Al", "P", "Al", "P", "Al", "P", "Al", "As", "Al", "P", "Al", "As", "Al", "As", "Al", "P", "Al", "P", "Al", "P", "Zn", "S", "Zn", "S", "Zn", "S", "Zn", "Te", "Zn", "S", "Zn", "S", "Zn", "S", "Zn", "Te", "Zn", "S", "Zn", "S", "Zn", "S", "Zn", "Se", "Zn", "Te", "Zn", "S", "Zn", "S", "Zn", "Te", "Zn", "S", "Zn", "S", "Zn", "S", "Zn", "Te", "Zn", "S", "Zn", "S", "Zn", "S", "Zn", "Te", "Zn", "S", "Zn", "S", "Zn", "S", "Zn", "Se", "Zn", "Te", "Zn", "S", "Zn", "S", "Zn", "Te"], "positions_A": [[0.006, 11.248, 0.918], [0.008, 1.393, 2.9], [2.04, 2.811, 2.935], [1.996, 4.251, 0.951], [0.0, 11.24, 4.869], [0.008, 1.389, 6.747], [1.993, 2.767, 6.715], [1.997, 4.248, 4.84], [0.002, 5.712, 0.963], [0.007, 7.11, 2.903], [1.957, 8.519, 2.894], [1.998, 9.9, 0.95], [0.042, 5.675, 4.827], [0.007, 7.11, 6.745], [2.002, 8.475, 6.753], [1.998, 9.9, 4.838], [3.988, 11.275, 0.962], [3.986, 1.387, 2.901], [5.949, 2.774, 2.897], [5.995, 4.251, 0.95], [3.995, 11.267, 4.827], [3.988, 1.388, 6.748], [5.998, 2.73, 6.751], [5.994, 4.252, 4.839], [3.994, 5.683, 0.917], [3.989, 7.112, 2.903], [6.034, 8.51, 2.901], [5.993, 9.899, 0.951], [3.953, 5.646, 4.871], [3.988, 7.112, 6.744], [5.989, 8.467, 6.747], [5.992, 9.9, 4.838], [0.006, 11.248, 8.637], [0.008, 1.393, 10.618], [2.04, 2.811, 10.654], [1.996, 4.251, 8.67], [0.0, 11.24, 12.588], [0.008, 1.389, 14.466], [1.993, 2.767, 14.434], [1.997, 4.248, 12.559], [0.002, 5.712, 8.682], [0.007, 7.11, 10.622], [1.957, 8.519, 10.613], [1.998, 9.9, 8.669], [0.042, 5.675, 12.545], [0.007, 7.11, 14.464], [2.002, 8.475, 14.472], [1.998, 9.9, 12.557], [3.988, 11.275, 8.68], [3.986, 1.387, 10.619], [5.949, 2.774, 10.615], [5.995, 4.251, 8.668], [3.995, 11.267, 12.546], [3.988, 1.388, 14.466], [5.998, 2.73, 14.469], [5.994, 4.252, 12.557], [3.994, 5.683, 8.635], [3.989, 7.112, 10.622], [6.034, 8.51, 10.619], [5.993, 9.899, 8.669], [3.953, 5.646, 12.59], [3.988, 7.112, 14.463], [5.989, 8.467, 14.465], [5.992, 9.9, 12.557], [7.979, 11.271, 16.394], [7.976, 1.451, 18.273], [2.002, 2.717, 18.189], [1.965, 4.197, 16.381], [7.986, 0.3, 20.331], [7.971, 1.449, 22.362], [1.979, 2.682, 22.411], [1.973, 4.204, 20.324], [7.983, 5.561, 16.395], [7.975, 7.036, 18.271], [1.845, 8.482, 18.206], [1.975, 9.941, 16.383], [7.91, 5.814, 20.316], [7.972, 7.044, 22.346], [1.987, 8.363, 22.414], [1.978, 9.947, 20.338], [4.013, 11.247, 16.404], [4.017, 1.452, 18.261], [5.998, 2.801, 18.275], [6.016, 4.205, 16.39], [4.0, 0.27, 20.299], [4.013, 1.446, 22.347], [6.013, 2.768, 22.35], [6.028, 4.2, 20.337], [3.987, 5.424, 16.3], [4.009, 7.045, 18.307], [6.145, 8.502, 18.18], [6.018, 9.945, 16.37], [4.089, 5.683, 20.5], [4.005, 7.044, 22.382], [5.991, 8.369, 22.422], [6.013, 9.939, 20.332], [7.979, 11.271, 24.194], [7.976, 1.451, 26.073], [2.002, 2.717, 25.99], [1.965, 4.197, 24.181], [7.986, 0.3, 28.131], [7.971, 1.449, 30.163], [1.979, 2.682, 30.212], [1.973, 4.204, 28.124], [7.983, 5.561, 24.195], [7.975, 7.036, 26.072], [1.845, 8.482, 26.007], [1.975, 9.941, 24.183], [7.91, 5.814, 28.117], [7.972, 7.044, 30.147], [1.987, 8.363, 30.214], [1.978, 9.947, 28.138], [4.013, 11.247, 24.205], [4.017, 1.452, 26.061], [5.998, 2.801, 26.076], [6.016, 4.205, 24.191], [4.0, 0.27, 28.099], [4.013, 1.446, 30.148], [6.013, 2.768, 30.15], [6.028, 4.2, 28.138], [3.987, 5.424, 24.101], [4.009, 7.045, 26.108], [6.145, 8.502, 25.981], [6.018, 9.945, 24.171], [4.089, 5.683, 28.3], [4.005, 7.044, 30.182], [5.991, 8.369, 30.223], [6.013, 9.939, 28.132]]}, "superlattice_after_relaxing": {"cell_A": [[7.99, 0.0, 0.0], [0.0, 11.3, 0.0], [0.0, 0.0, 31.038]], "symbols": ["Al", "As", "Al", "As", "Al", "P", "Al", "P", "Al", "P", "Al", "P", "Al", "P", "Al", "P", "Al", "P", "Al", "As", "Al", "P", "Al", "As", "Al", "As", "Al", "P", "Al", "P", "Al", "P", "Al", "As", "Al", "As", "Al", "P", "Al", "P", "Al", "P", "Al", "P", "Al", "P", "Al", "P", "Al", "P", "Al", "As", "Al", "P", "Al", "As", "Al", "As", "Al", "P", "Al", "P", "Al", "P", "Zn", "S", "Zn", "S", "Zn", "S", "Zn", "Te", "Zn", "S", "Zn", "S", "Zn", "S", "Zn", "Te", "Zn", "S", "Zn", "S", "Zn", "S", "Zn", "Se", "Zn", "Te", "Zn", "S", "Zn", "S", "Zn", "Te", "Zn", "S", "Zn", "S", "Zn", "S", "Zn", "Te", "Zn", "S", "Zn", "S", "Zn", "S", "Zn", "Te", "Zn", "S", "Zn", "S", "Zn", "S", "Zn", "Se", "Zn", "Te", "Zn", "S", "Zn", "S", "Zn", "Te"], "positions_A": [[-0.001, 11.258, 0.956], [0.013, 1.461, 2.899], [2.042, 2.886, 2.987], [1.998, 4.311, 1.019], [0.003, 11.314, 4.885], [0.012, 1.461, 6.766], [1.997, 2.836, 6.756], [2.0, 4.317, 4.889], [-0.002, 5.72, 1.013], [0.011, 7.183, 2.911], [1.958, 8.601, 2.94], [1.999, 9.954, 0.995], [0.045, 5.743, 4.842], [0.011, 7.177, 6.764], [2.005, 8.544, 6.788], [2.001, 9.974, 4.882], [3.997, 11.291, 0.999], [3.987, 1.455, 2.904], [5.952, 2.843, 2.909], [5.994, 4.308, 0.961], [3.999, 11.339, 4.845], [3.992, 1.46, 6.767], [6.002, 2.802, 6.78], [5.997, 4.317, 4.861], [3.998, 5.697, 0.996], [3.99, 7.191, 2.927], [6.038, 8.584, 2.963], [5.992, 9.956, 1.032], [3.956, 5.714, 4.891], [3.993, 7.18, 6.763], [5.994, 8.536, 6.785], [5.997, 9.974, 4.89], [0.01, 11.32, 8.657], [0.012, 1.454, 10.646], [2.044, 2.874, 10.688], [2.0, 4.318, 8.709], [0.004, 11.307, 12.623], [0.014, 1.459, 14.49], [1.992, 2.803, 14.427], [2.004, 4.321, 12.587], [0.006, 5.779, 8.701], [0.012, 7.18, 10.636], [1.962, 8.59, 10.639], [2.002, 9.972, 8.699], [0.047, 5.745, 12.558], [0.012, 7.132, 14.493], [2.002, 8.48, 14.462], [2.004, 9.962, 12.595], [3.994, 11.345, 8.7], [3.992, 1.45, 10.641], [5.954, 2.839, 10.662], [6.0, 4.315, 8.707], [4.0, 11.34, 12.574], [3.991, 1.457, 14.486], [6.007, 2.764, 14.497], [5.996, 4.325, 12.611], [3.999, 5.749, 8.65], [3.995, 7.185, 10.622], [6.04, 8.581, 10.642], [5.998, 9.971, 8.7], [3.957, 5.727, 12.586], [3.99, 7.131, 14.48], [5.996, 8.463, 14.44], [5.995, 9.96, 12.588], [7.994, 11.307, 16.318], [7.98, 1.385, 18.272], [2.009, 2.65, 18.139], [1.976, 4.146, 16.301], [7.986, 0.219, 20.313], [7.966, 1.37, 22.34], [1.972, 2.611, 22.381], [1.969, 4.129, 20.282], [7.982, 5.612, 16.293], [7.97, 6.957, 18.27], [1.848, 8.384, 18.15], [1.977, 9.875, 16.331], [7.907, 5.739, 20.309], [7.961, 6.975, 22.33], [1.977, 8.292, 22.378], [1.973, 9.86, 20.284], [4.005, 11.283, 16.323], [4.018, 1.382, 18.263], [5.999, 2.725, 18.261], [6.016, 4.14, 16.36], [3.99, 0.189, 20.286], [4.005, 1.37, 22.327], [6.007, 2.69, 22.321], [6.024, 4.128, 20.314], [3.996, 5.479, 16.159], [4.013, 6.953, 18.282], [6.141, 8.42, 18.128], [6.023, 9.88, 16.297], [4.084, 5.608, 20.483], [3.994, 6.972, 22.363], [5.977, 8.302, 22.385], [6.007, 9.863, 20.282], [7.968, 11.193, 24.171], [7.967, 1.382, 26.039], [1.994, 2.651, 25.96], [1.956, 4.128, 24.15], [7.986, 0.219, 28.082], [7.973, 1.369, 30.141], [1.982, 2.682, 30.286], [1.969, 4.108, 28.115], [7.968, 5.489, 24.174], [7.97, 6.957, 26.054], [1.84, 8.403, 25.964], [1.966, 9.865, 24.147], [7.91, 5.719, 28.093], [7.973, 7.028, 30.117], [1.987, 8.41, 30.273], [1.968, 9.866, 28.096], [4.002, 11.175, 24.182], [4.005, 1.374, 26.042], [5.985, 2.724, 26.025], [6.003, 4.133, 24.152], [3.993, 0.168, 28.071], [4.01, 1.367, 30.137], [6.01, 2.769, 30.154], [6.024, 4.115, 28.08], [3.976, 5.361, 24.09], [4.001, 6.963, 26.112], [6.136, 8.421, 25.959], [6.005, 9.864, 24.146], [4.084, 5.587, 28.307], [4.01, 7.041, 30.16], [5.998, 8.427, 30.308], [6.015, 9.862, 28.111]]}, "run_times": ["r²SCAN+rVV10 relaxation of a strained layer in VASP, 2 runs (32 atoms): 1,215 to 1,802 s each on 16 vCPUs (AMD EPYC).", "r²SCAN and HSE06 levels of a strained layer in VASP, 2 runs (32 atoms): 359 to 1,683 s each on 16 vCPUs (AMD EPYC).", "r²SCAN levels of a strained layer, without and with spin–orbit coupling, in VASP, 2 runs (32 atoms): 407 to 419 s each on 16 vCPUs (AMD EPYC).", "r²SCAN relaxation of the superlattice in VASP (128 atoms): 2,235 s on 60 vCPUs (Intel Xeon)."]}